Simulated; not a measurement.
{"subject": "Segregation of Si in place of Mo to the coincidence interface of tetragonal MoSi2(110) with N-terminated TiN(111)", "series": ["Guests in place of Mo at the coincidence interface of tetragonal MoSi2(110) with N-terminated TiN(111), in which the guest changes", "Si in place of Mo at the interfaces of MoSi2 (C11b), in which the other material or the faces that meet changes"], "method": "Plane-wave PAW r²SCAN, at a cutoff of 510 eV, with no spin–orbit coupling, zero-point energy or entropy. The periodic cell has 141 sites and one guest for every 0.71 nm² of the interface, 9.0 Å from its images. Its size is fixed, and its second interface, whose atoms are held, is 14.2 Å away across the MoSi2. The learned potential PET-MAD proposed forms at the interface from 35 starts. r²SCAN relaxed 3 of those forms, mostly the likeliest to be lowest. The perfect crystal, in a cell of 81 sites, was searched likewise. A guest beside a vacancy wasn't tried, and a large one may lie lower there. Nor was it tried on the sites of the TiN or inside that, where it may lie lower. Relaxations ran to 0.015 eV/Å, looser than the program's default, on 6 k-points with a Gaussian smearing of 0.25 eV. Each energy is a single point on 35 k-points, at a smearing of 0.15 eV, with a search for lower electronic states, extrapolated to no smearing. In those the program solves a few k-points and interpolates to the rest, which isn't its default, and the search's trials take a coarser mesh. The other cells' meshes are about as dense. The other methods are such single points on r²SCAN's lowest structures, scaled to their own volume of MoSi2: PBEsol (480 eV, lengths × 0.9978) and RPBE (480 eV, lengths × 1.0101). Neighbours are an element's atoms up to 1.25 times as far as its nearest. A segregation energy is a form's energy less that of the guest's lowest form in the perfect crystal, so a negative one means that the interface binds it. The perfect crystal's lowest form was also relaxed in r²SCAN in a cell of 432 sites. That changes its lowest energy by -0.42 eV in r²SCAN, -0.34 eV in PBEsol and -0.31 eV in RPBE, and the segregation energies count from there. Whether the guest would dissolve or precipitate isn't tested.", "known_errors": "In our tests on 6 cases at interfaces, twice the area moved the lowest segregation energy by 0.04 eV on average (8% of the mean size, and at most 0.11 eV), and the change in the work of separation by 0.07 eV on average (8% of the mean size, and at most 0.18 eV). Harder searches on other potentials found a form over 0.05 eV lower, in the bulk or at the interface, in none of 20 random cases, and on the faces in 4 of 20. None of those tests had a compound wire or SiO2. In MoSi2 and WSi2 a defect's energy can converge slowly with the cell's size. So a weak binding's sign may differ at a lower coverage. ", "lab_check": "Too few measurements could be compared to pass or fail our segregation energies at interfaces. Against the only one, a loosely measured enthalpy at Al's interface with Al₂O₃, r²SCAN bound the guest too weakly, by 57% of the measured size.", "clean_interface": {"method": "r²SCAN", "surface_cells_of_wire_and_partner": [4, 9], "angle_between_their_shortest_lattice_vectors_deg": 0.1, "wire_strain_percent": 0, "partner_principal_strains_percent": [0.9, 0.6], "wire_thickness_A": 14.2, "partner_thickness_A": 9.4, "wire_atoms_in_a_full_layer": 12, "wire_atoms_added_at_the_interface": 6, "wires_outer_layers": [{"atoms": 6, "spacing_from_the_partners_first_layer_A": 0.97}, {"atoms": 12, "spacing_from_the_partners_first_layer_A": 3.25}], "pairs_across_the_interface": {"Mo-N": {"shortest_A": 2.11, "within_2.7_A": {"pairs_per_nm2": 8.5, "mean_A": 2.15}}, "Mo-Ti": {"shortest_A": 2.66, "within_3.77_A": {"pairs_per_nm2": 8.5, "mean_A": 2.81}}, "Si-N": {"shortest_A": 1.81, "within_2.18_A": {"pairs_per_nm2": 16.9, "mean_A": 1.86}}, "Si-Ti": {"shortest_A": 2.41, "within_3.25_A": {"pairs_per_nm2": 14.1, "mean_A": 2.8}}}, "work_of_separation_J_m2": 3.15, "parted_face": "The faces keep the interface's own arrangement or number of atoms, so they aren't both perfect.", "work_of_adhesion_against_a_perfect_face_J_m2": 2.27, "work_of_parting_one_layer_within_the_wire_J_m2": 4.23, "found_by": "learned potentials' searches over translations and the number of the wire's formula units, with the lowest forms relaxed in r²SCAN. The orientation and termination were chosen, and the interface was kept sharp."}, "in_the_perfect_crystal": [{"form": "in place of Mo", "r²SCAN": {"site_without_the_guest": {"neighbours": "10 Si at a mean 2.60 Å and 4 Mo at a mean 3.20 Å", "Voronoi_volume_A3": 13.3}, "guest_off_that_site_A": 0.4, "guest_to_neighbours_A": {"Si": [2.43, 2.43, 2.63, 2.64, 2.68, 2.68, 2.68, 2.69, 2.97, 2.97], "Mo": [2.92, 2.92, 3.54, 3.54]}, "guest_Voronoi_volume_A3": 13.9, "largest_move_of_the_host_A": 0.17, "guest_Bader_charge_e": 0.02, "guest_Hirshfeld_moment_muB": 0.0}, "PBEsol": {"guest_Hirshfeld_moment_muB": 0.0}, "RPBE": {"guest_Hirshfeld_moment_muB": 0.0}}], "at_the_interface": [{"form": "off its site, 0.2 Å from the plane, with one Mo site left empty 1.9 Å away", "such_places_per_nm2": 2.82, "r²SCAN": {"site_without_the_guest": {"neighbours": "3 N at a mean 2.15 Å, 4 Si at a mean 2.78 Å, 3 Ti at a mean 2.81 Å and 3 Mo at a mean 3.07 Å", "Voronoi_volume_A3": 13.2}, "guest_off_that_site_A": 1.89, "guest_to_neighbours_A": {"N": [1.78], "Si": [2.33, 2.49, 2.6]}, "guest_Voronoi_volume_A3": 13.9, "largest_move_of_the_host_A": 0.4, "guest_Bader_charge_e": 0.67, "guest_Hirshfeld_moment_muB": 0.0, "segregation_energy_eV": -5.42}, "PBEsol": {"guest_Hirshfeld_moment_muB": 0.0}, "RPBE": {"guest_Hirshfeld_moment_muB": 0.0}}, {"form": "off its site, 0.4 Å from the plane, with one Mo site (the tightest) left empty 2.2 Å away", "such_places_per_nm2": 1.41, "r²SCAN": {"site_without_the_guest": {"neighbours": "9 Si at a mean 2.53 Å and 2 Mo at a mean 3.11 Å", "Voronoi_volume_A3": 12.8}, "guest_off_that_site_A": 2.18, "guest_to_neighbours_A": {"N": [1.79], "Si": [2.3, 2.37, 2.39]}, "guest_Voronoi_volume_A3": 15.0, "largest_move_of_the_host_A": 1.06, "guest_Bader_charge_e": 0.62, "guest_Hirshfeld_moment_muB": 0.0, "segregation_energy_eV": -2.6}}, {"form": "off its site, on the plane, with one Mo site (the roomiest) left empty 3.2 Å away", "such_places_per_nm2": 1.41, "r²SCAN": {"site_without_the_guest": {"neighbours": "9 Si at a mean 2.62 Å, 4 Mo at a mean 3.24 Å and 3 N at a mean 3.66 Å", "Voronoi_volume_A3": 14.1}, "guest_off_that_site_A": 3.18, "guest_to_neighbours_A": {"N": [1.81, 1.94], "Si": [2.35, 2.57, 2.7]}, "guest_Voronoi_volume_A3": 11.9, "largest_move_of_the_host_A": 0.91, "guest_Bader_charge_e": 1.37, "guest_Hirshfeld_moment_muB": 0.0, "segregation_energy_eV": -2.28}}], "lowest_form": {"segregation_energy_eV": {"r²SCAN": -5.42, "PBEsol": -4.64, "RPBE": -4.8}, "agreement": "The methods agree on the sign. In r²SCAN, PBEsol and RPBE the interface binds the guest. They span 0.78 eV, or 14% of the largest."}, "cohesion": {"method": "The cell is parted between its two materials by 13 Å of vacuum, with a dipole correction, and relaxed. The change in the work of separation is the guest's energy on the faces less that in its lowest form at the interface (Rice and Wang's measure), so a positive one strengthens it and a negative one embrittles it. This is ideal brittle parting, with no plasticity, and it matters only as far as the guest gathers there. r²SCAN relaxed 4 of the potential's forms on the faces. The two materials stay joined at the cell's second interface.", "lab_check": "This sort missed its lab check, of the sign of a guest's effect on adhesion. With the guest in the lowest form that counted on either face, r²SCAN (in some cases r²SCAN+rVV10) had the right sign in 12 of 13 cases where it lowers a measured adhesion, and in 6 of 11 where it raises one (3 of 11 before we found values on oxides' faces unsound, and stopped counting them). With the guest kept on the wire's face those were 9 of 13 and 9 of 11. Most of the measurements are loose, and a bare face can be far more reactive than a real one.", "doubts": ["Some of these results are doubtful; see the notes after them."], "with_the_guest_on_the_face_of_the_wire": {"form": "0.6 Å beneath the outermost plane of the face of MoSi2, though open to the vacuum, with one Mo site left empty 2.1 Å away", "r²SCAN": {"site_without_the_guest": {"neighbours": "4 Si at a mean 2.49 Å and 3 Mo at a mean 2.89 Å"}, "guest_off_that_site_A": 2.15, "guest_to_neighbours_A": {"Si": [2.37, 2.4], "Mo": [2.5, 2.81]}, "largest_move_of_the_host_A": 1.25, "guest_Bader_charge_e": -0.09, "guest_Hirshfeld_moment_muB": 0.03, "change_in_work_function_eV": -0.17, "segregation_energy_eV": -7.2}, "PBEsol": {"guest_Hirshfeld_moment_muB": 0.0}, "RPBE": {"guest_Hirshfeld_moment_muB": 0.0}, "change_in_work_of_separation_eV_per_guest": {"r²SCAN": -1.78, "PBEsol": -2.39, "RPBE": -1.88}}, "with_the_guest_on_the_face_of_the_other_material": {"form": "0.9 Å beyond the outermost plane of the face of TiN, with one Mo site left empty on the other face", "r²SCAN": {"guest_to_neighbours_A": {"N": [1.77, 1.78, 1.78]}, "largest_move_of_the_host_A": 2.22, "guest_Bader_charge_e": 2.35, "guest_Hirshfeld_moment_muB": 0.49, "change_in_work_function_eV": -1.13, "segregation_energy_eV": -7.38}, "PBEsol": {"guest_Hirshfeld_moment_muB": 0.16}, "RPBE": {"guest_Hirshfeld_moment_muB": 0.24}}, "notes_on_the_results": {"doubts": ["The host's moves on the faces count from a stored cell, which moves by up to 1.1 Å with no guest.", "In r²SCAN, PBEsol and RPBE, on the faces, the cell without the guest is magnetic, and the guest can change its moments.", "So its faces are metastable, and the value of a guest that disturbs them is unsure by up to about 0.3 eV."]}}, "structure": {"about": "The lowest form at the interface, relaxed in r²SCAN, in Å, from the guest outwards. The interface is normal to z.", "cell": [[9.035, 0.0, 0.0], [4.496, 7.837, 0.0], [1.022, 0.592, 23.645]], "atoms": "Si 0.00 0.00 0.00; N -0.62 0.80 1.46; Si 1.35 0.00 -1.89; Mo -1.09 1.22 -1.85; Si -1.05 -1.47 -1.72; Mo 2.34 -0.86 0.32; Si -1.94 1.66 0.50; Ti 1.17 -0.16 2.57; N 1.10 -2.12 1.54; N -2.05 -1.95 1.57; N 2.75 0.87 1.47; Ti -1.99 -0.26 2.66; Si 1.27 2.56 -1.81; Mo 1.24 -2.78 -1.82; Ti -0.32 2.57 2.64; N -3.43 0.94 1.31; Si -3.31 -0.16 -1.85; Si 1.11 -3.60 0.51; Ti -0.51 -2.71 2.63; N -0.42 -1.01 3.82; N 1.07 3.53 1.57; Mo 0.11 -0.75 -4.02; N -2.07 3.27 1.35; Mo 3.53 1.23 -1.89; Si 3.59 -1.49 -1.77; N 1.09 1.61 3.81; Si -1.01 3.79 -1.85; Si -3.36 -2.76 0.53; Si 4.07 1.63 0.49; Ti 2.52 2.53 2.61; Si 0.09 1.86 -4.08; N -1.93 1.60 3.87; Si -2.16 0.55 -4.07; Ti 2.71 -2.74 2.62; Mo -3.27 -2.74 -1.93; N 2.60 -1.01 3.83; Si 2.38 0.56 -4.12; Ti 4.14 -0.20 2.61; Si -2.15 -2.06 -4.09; Ti -0.44 0.72 5.03; Si 2.36 -2.07 -4.04; Si 0.11 -3.37 -4.06; Ti -3.44 -2.74 2.95; N -3.43 -0.97 3.95; N -4.83 -1.93 1.48; Si 3.43 3.79 -1.83; N 1.10 -3.63 3.89; Ti 1.07 -1.91 5.04; N 4.25 3.27 1.32; Mo -2.17 3.16 -4.11; N -1.89 -3.64 3.93; Mo 2.35 3.16 -4.12; Ti 2.60 0.76 5.03; Ti -1.92 -1.88 5.14; N 4.10 1.60 3.88; Mo -4.42 -0.76 -4.10; Ti -3.44 0.72 5.11; Ti 1.08 3.35 5.12; N 1.08 -0.15 6.29; Ti -1.91 3.35 5.10; Si 4.60 1.84 -4.09; Si 1.21 -0.11 -6.34; Si 5.72 2.52 -1.90; Mo -1.03 1.20 -6.34; Si -1.01 -1.39 -6.35; N -1.90 -0.14 6.32; Ti 5.60 2.47 2.83; N -0.42 2.44 6.30; Si -4.41 -3.37 -4.10; N -0.40 -2.74 6.32; Si 1.23 2.52 -6.35; Mo 1.23 -2.71 -6.34; Si -3.30 -0.11 -6.35; N 2.59 2.45 6.31; N -4.96 -3.65 3.93; Ti -4.93 -1.88 5.11; Mo 3.48 1.20 -6.36; Ti 4.08 3.35 5.11; N 2.59 -2.75 6.30; Si 3.50 -1.40 -6.35; N 4.08 -0.13 6.30; Si -1.03 -4.02 -6.35; Mo -3.28 -2.71 -6.35; Ti -0.41 -1.02 7.56; N -3.42 -2.75 6.37; Ti 1.08 1.58 7.52; Ti -1.96 1.60 7.54; Ti 2.59 -1.02 7.52; Ti -3.42 -1.00 7.61; Ti 1.10 -3.67 7.54; Ti -1.89 -3.64 7.61; Mo 0.09 -0.75 -8.62; Ti 4.10 1.59 7.57; N -0.41 0.73 8.73; N 5.60 2.46 6.33; Si 0.07 1.85 -8.62; Si -2.15 0.56 -8.63; Si 5.74 2.52 -6.34; Si 2.35 0.56 -8.61; N 1.11 -1.89 8.73; N -1.83 -1.84 8.68; N 2.60 0.72 8.68; Si -2.16 -2.05 -8.59; Si 2.33 -2.06 -8.62; N 1.08 3.20 8.59; Si 0.12 -3.34 -8.62; N -3.41 0.71 8.58; Si -5.55 -4.02 -6.35; N -1.90 3.35 8.58; Mo -2.18 3.17 -8.59; Mo 2.34 3.17 -8.60; Mo -4.42 -0.75 -8.60; Ti -4.94 -3.65 7.62; Si 4.58 1.85 -8.61; N 4.09 3.35 8.58; N -5.04 -1.83 8.59; Si -4.39 -3.35 -8.59; Mo 1.12 -0.14 10.21; Si -1.13 1.14 10.40; Si -1.25 -1.51 10.40; Si 1.12 2.65 10.33; Si 1.11 -2.72 10.40; Si 3.30 1.13 10.37; Mo -1.04 1.20 -10.89; Si 3.54 -1.52 10.33; Si 1.18 -0.11 -10.98; Si -1.01 -1.38 -10.93; Mo -3.41 -0.07 10.62; Si 1.23 2.50 -10.87; Mo 1.21 -2.69 -10.89; Mo -1.21 3.75 10.62; Si -3.30 -0.10 -10.87; Mo 3.45 1.21 -10.82; Si -3.29 2.53 -10.81; Mo -3.27 -2.69 -10.82; Si -1.04 -4.00 -10.87; Si -3.45 -2.78 10.84; Mo 3.42 3.74 10.62; Si -5.57 -1.37 -10.87; Si 5.64 2.48 10.76; Si -5.58 -4.02 -10.77"}, "run_times": ["relaxations with the learned potential PET-MAD, which propose the guest's sites, 3 runs (81 to 141 atoms): 64 to 236 s each on 16 vCPUs (AMD EPYC, Intel Xeon).", "r²SCAN relaxation, 12 runs (81 to 141 atoms): 62 to 1,670 s each on 8 vCPUs (AMD EPYC, Intel Xeon).", "r²SCAN single point, with a search for lower electronic states, in the DFT code, 4 runs (81 atoms): 231 to 407 s each on 8 vCPUs (AMD EPYC).", "PBEsol stresses of the perfect crystal, for its lattice, in the DFT code (3 atoms): 20 s on 16 vCPUs (AMD EPYC).", "PBEsol single point, with a search for lower electronic states, in the DFT code, 4 runs (81 atoms): 78 to 196 s each on 8 vCPUs (AMD EPYC, Intel Xeon).", "RPBE stresses of the perfect crystal, for its lattice, in the DFT code (3 atoms): 19 s on 16 vCPUs (AMD EPYC).", "RPBE single point, with a search for lower electronic states, in the DFT code, 4 runs (81 atoms): 99 to 221 s each on 8 vCPUs (AMD EPYC).", "r²SCAN single point, with a search for lower electronic states, in the DFT code (141 atoms): 1,029 s on 16 vCPUs (AMD EPYC).", "r²SCAN single point, with a search for lower electronic states, in the DFT code, 4 runs (141 atoms): 35 to 66 s each on one H200.", "PBEsol single point, with a search for lower electronic states, in the DFT code, 3 runs (141 atoms): 26 to 33 s each on one H200.", "RPBE single point, with a search for lower electronic states, in the DFT code, 3 runs (141 atoms): 32 to 33 s each on one H200.", "r²SCAN relaxation (141 atoms): 34 s on one H200.", "r²SCAN relaxation, 3 runs (141 atoms): 891 to 3,049 s each on 16 vCPUs (AMD EPYC).", "r²SCAN relaxation, 4 runs (141 to 432 atoms): 30 to 111 s each on one H100.", "r²SCAN single point, with a search for lower electronic states, in the DFT code, 2 runs (141 atoms): 809 to 1,778 s each on 32 vCPUs (AMD EPYC).", "PBEsol single point, with a search for lower electronic states, in the DFT code, in which at least one calculation stopped for want of memory, 2 runs: 236 to 273 s each on 16 vCPUs (AMD EPYC, Intel Xeon).", "PBEsol single point, with a search for lower electronic states, in the DFT code, 4 runs (141 to 432 atoms): 21 to 51 s each on one H100.", "RPBE single point, with a search for lower electronic states, in the DFT code, in which at least one calculation stopped for want of memory, 2 runs: 282 to 973 s each on 16 vCPUs (Intel Xeon).", "RPBE single point, with a search for lower electronic states, in the DFT code, 4 runs (141 to 432 atoms): 20 to 50 s each on one H100.", "rev-vdW-DF2 stresses of the perfect crystal, for its lattice, in the DFT code (3 atoms): 36 s on 16 vCPUs (Intel Xeon).", "rev-vdW-DF2 single point, with a search for lower electronic states, in the DFT code, 2 runs (81 atoms): 112 to 207 s each on 8 vCPUs (AMD EPYC, Intel Xeon).", "r²SCAN single point, with a search for lower electronic states, in the DFT code, 2 runs (432 atoms): 45 to 69 s each on one H100.", "rev-vdW-DF2 single point, with a search for lower electronic states, in the DFT code, 2 runs (432 atoms): 21 to 34 s each on one H100."]}